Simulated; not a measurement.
{"formula": "K3WF7", "space_group": "Cm", "property": "magnetic ordering temperature, exchange couplings and magnons", "method": {"name": "r²SCAN+U (U = 3 eV on W) fit to collinear orders' energies, with a classical Monte Carlo", "program": "The DFT code and UppASD 6.0.2", "known_error": "On oxides and fluorides with a U it was mostly too low, and came within a quarter of the measured ordering temperature for 7 of 9 in our first test but only 1 of 11 in a second, where it gave 0.1 to 2 times the measured one, and it was far too high for a ferromagnetic iodide."}, "notes": ["These values belong to the calculated collinear order, which may well not be the real one, and another order would have others.", "The couplings are from the energies of collinear orders, with the relaxed crystal held. 10 runs were made, in cells of up to 22 atoms. The k-meshes have 30 to 36 points.", "The values leave out spin–orbit coupling.", "The remaining notes are on the crystal's structure and ground state.", "The gap in r²SCAN+U may be too narrow, but a U on Mo or W can also open a gap in a crystal that is really a metal.", "The magnetic orders were compared without spin–orbit coupling, which is strong on W, and can change which is lowest.", "r²SCAN+U can choose the wrong magnetic order, or give one to a crystal that really has none."], "caution": "The crystal's structure or ground state is in some doubt; see the notes after the results.", "structure": {"cell": {"a": 8.725, "b": 8.435, "c": 6.494, "beta": 128.79}, "sites": [["K", "2a", 0, 0, 0], ["K", "4b", 0.0008, 0.2663, 0.4492], ["W", "2a", 0.4608, 0, 0.9032], ["F", "2a", 0.1906, 0, 0.526], ["F", "2a", 0.3105, 0, 0.0497], ["F", "2a", 0.6285, 0, 0.782], ["F", "4b", 0.1512, 0.3556, 0.2094], ["F", "4b", 0.3935, 0.2264, 0.7639]], "relaxed_in": "r²SCAN+U (U = 3 eV on W)", "starting_structure": "a calculated one from the Alexandria database"}, "values": {"curie_temperature_K": null}, "ground_state": {"method": "r²SCAN+U", "program": "dft", "energy_above_hull_meV_per_atom": 0, "magnetic_order": "ferromagnetic", "kind_of_order_is_decided_in_this_method": false}, "notes_on_the_results": {"notes": ["They are fitted to E = −Σ J e·e over pairs of unit vectors, so a positive J favours parallel spins. There are 5 couplings, out to 8.4 Å, which take in those of longer bonds. They have as many terms as there are energies, so nothing tests the fit. The spins are W 2.0 μB, by the orders' net moments.", "No coupling reaches 0.01 meV, so its spins are as good as free, and there are no values.", "The remaining notes are on the crystal's structure and ground state.", "The lowest calculated mixture of competing phases rests on the fitted energy of W, with which that metal's compounds are usually off by 0.1 eV for each of its atoms, and seldom by over 0.3. Alloys and other metal-rich compounds of W are left out in r²SCAN+U, and one of them might lower the mixture.", "The magnetic order is undecided, since the lowest states are too close to rank with confidence.", "The gap depends on the order: in r²SCAN+U and on the same k-points, another state, with opposed spins and no net moment, has a gap that is 0.10 eV wider."]}, "run_times": {"this_property": ["r²SCAN+U single point, 4 runs (22 atoms, 30 k-points, spin-polarised): 60 to 84 s each on 4 vCPUs (Intel Xeon), summing to 4.8 min.", "r²SCAN+U single point, 6 runs (22 atoms, spin-polarised): from 14 s to 25 s (both of those: 32 k-points) on 16 vCPUs, summing to 1.9 min.", "Together these used 49 vCPU-minutes."]}}